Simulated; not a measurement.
{"formula": "Ag3Zn4", "space_group": "I4/mmm", "property": "optical response and colour of a metal", "method": {"name": "r²SCAN", "program": "dft", "known_error": "In our tests on 21 metals, its reflectance near 633 nm missed the measured one by 4 percentage points in the median, but by 19 to 28 in copper, TiN and AuAl₂, and in an earlier test by 38 in VN."}, "notes": ["The spectrum is that of independent particles, without local fields or spin–orbit coupling. The free electrons' damping isn't calculated, but taken as 0.1 eV. The transitions between bands are smeared by 0.1 eV, and their lifetimes, which would smooth peaks and dips, are left out.", "A reflectance is a flat surface's at normal incidence, and the colour is that of its mirror reflection in daylight. They and ε are means over polarisations. The film is free-standing and has that mean ε, and the sunlight is AM1.5G. The sphere is far smaller than the wavelength, and a value for a range is a mean over photon energy. The dip is the lowest clear local minimum from 390 to 750 nm, and its place is only rough.", "r²SCAN puts the filled d bands of Ag too high, so any transitions from them begin too low, in a true metal by some tenths of an eV.", "The lowest plasmon is taken as the first energy at which ε₁ rises through zero with an ε₂ under 2, or under 5 if that zero is sharp. The strongest peak of energy loss can lie far higher. Over 8 eV ε₁ often grazes zero, so the plasmon can be many eV wide, and another zero could have counted. Its energy hasn't been tested against measurement."], "caution": "The crystal's structure or ground state is in some doubt; see the notes after the results.", "values": {"unscreened_plasma_energy_of_free_electrons_eV": 8.88, "least_unscreened_plasma_energy_over_polarisations_eV": 8.81, "polarisation_of_plasmon_and_onset": "none, as they are those of the mean ε", "lowest_plasmon_eV": 9.43, "interband_onset_eV": null, "reflectance_percent": {"450 nm": 69, "550 nm": 71, "633 nm": 70, "650 nm": 69}, "permittivity_at_633_nm": {"ε1": -15, "ε2": 19}, "dip_in_reflectance": {"wavelength_nm": 420, "reflectance_percent": 68}, "interband_ε2": {"0.5 eV": 42, "0.75 eV": 27, "1 eV": 13, "1.25 eV": 7.0, "1.5 eV": 8.4, "2 eV": 18, "3 eV": 11, "5 eV": 2.7}, "plasmonic_quality_−ε1/ε2_at_633_nm": 0.75, "colour_CIELAB": {"L*": 87, "a*": 0, "b*": 1, "C*": 1}, "sunlight_absorbed_by_an_opaque_piece_percent": 20, "daylight_through_a_10_nm_film_percent": 23, "width_of_hyperbolic_range_eV": 0.0, "absorption_of_a_small_sphere_in_water_um2_per_um3": {"400 to 700 nm": 14, "700 to 1350 nm": 2.4}, "mean_interband_ε2_from_800_to_2500_nm": 17}, "structure": {"cell": {"a": 2.912, "c": 25.39}, "sites": [["Ag", "2a", 0, 0, 0], ["Ag", "4e", 0, 0, 0.2908], ["Zn", "4e", 0, 0, 0.1376], ["Zn", "4e", 0, 0, 0.4276]], "relaxed_in": "r²SCAN", "starting_structure": "a calculated one from the Alexandria database"}, "ground_state": {"method": "r²SCAN", "program": "dft", "energy_above_hull_meV_per_atom": 29, "magnetic_order": "none"}, "notes_on_the_results": {"notes": ["The free electrons' plasma energy is 8.88 eV (8.9 across c and 8.8 along c). With the transitions between bands, the lowest plasmon lies at 9.43 eV, where the mean ε₁ rises through zero and ε₂, with the free electrons' part, is 1.6.", "Up to 8 eV, the mean ε₂ of the transitions between bands has a local peak of 18 at 2.0 eV. It is already over 1 at 0.3 eV, the lowest energy that is looked at, so no onset is given. A clear window, in which it stays under 1 just above the plasmon, is looked for only where the plasmon lies under 5 eV.", "At 633 nm, depending on the polarisation, it reflects 68% across c and 74% along c, a contrast of 5 points by the unrounded values.", "The absorption of a small sphere of it in water has no strong, clear peak between 0.5 and 5 eV, but rises to 183 μm² per μm³ by 5 eV. The sphere's plasmon needs ε₁ near −3.5 and a small ε₂.", "The remaining notes are on the crystal's structure and ground state.", "Another structure of this formula, one from OQMD in space group P6_3/m, lies 11 meV per atom below the crystal."]}, "run_times": {"this_property": ["r²SCAN single point with independent-particle optics (7 atoms, 675 k-points, 88 bands, k·p interpolation between the k-points): 1.9 min on 4 vCPUs (Intel Xeon)."]}}